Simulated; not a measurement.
{"formula": "Pt2TeSe", "space_group": "R3m", "property": "one free layer's structure and bands, and the energy to peel it off the crystal", "method": {"name": "r²SCAN+rVV10", "program": "dft", "known_error": "In our tests its exfoliation energies lay within the wide scatter of measurements for three crystals and 35% under the one measurement for a fourth, and of gapless layers only graphene has been compared, whose work function it put 0.3 eV too low."}, "notes": ["The layer is polar, so its work functions are for its lower face and then its upper one, by the heights in its structure.", "The layer's values leave out spin–orbit coupling.", "The shortest contact between the crystal's layers is Te–Se.", "The layer was relaxed with about 14 Å of vacuum between its images, keeping its symmetry, and wasn't tested for distortions or unstable vibrations. Its cell is converged to about 0.3% by its stress, with any steps made between relaxations in fixed cells.", "The space group and the ground state are the bulk crystal's, as are the sizes of the errors in the later notes, though their warnings about the method hold for the layer too."], "values": {"exfoliation_energy_meV_per_Å2": 41.9, "exfoliation_energy_meV_per_atom": 134, "layer_band_gap_eV": 0.0, "layer_states_at_fermi_level_per_eV_per_atom": 0.57, "layer_work_function_eV": [4.79, 5.24], "layer_step_in_vacuum_level_eV": 0.45, "layer_magnetic_order": "none", "layer_thickness_between_outermost_nuclei_Å": 3.96, "layer_strain_when_freed_percent": -0.6, "layer_spacing_in_the_crystal_Å": 6.62, "shortest_contact_between_layers_Å": 3.5}, "structure": {"free_layer": {"layer_group_in_its_standard_setting": "p3m1", "cell": {"a": 3.824, "b": 3.824, "gamma": 120.0}, "columns": ["element", "x", "y", "height_Å"], "atoms": [["Pt", 0.6667, 0.3333, -0.632], ["Pt", 0.3333, 0.6667, 0.925], ["Te", 0.0, 0.0, -1.982], ["Se", 0.0, 0.0, 1.982]], "relaxed_in": "r²SCAN+rVV10"}, "bulk_crystal": {"cell": {"a": 3.848, "c": 19.864}, "sites": [["Pt", "3a", 0, 0, 0], ["Pt", "3a", 0, 0, 0.2559], ["Te", "3a", 0, 0, 0.5229], ["Se", "3a", 0, 0, 0.7204]], "relaxed_in": "r²SCAN+rVV10", "starting_structure": "a calculated one from the Alexandria database"}}, "ground_state": {"method": "r²SCAN+rVV10", "program": "dft", "energy_above_hull_meV_per_atom": 53, "magnetic_order": "none"}, "run_times": {"this_property": ["r²SCAN+rVV10 single point, 9 runs (4 atoms): from 11 s (225 k-points, cell with vacuum) to 66 s (2,250 k-points) on 4 vCPUs (AMD EPYC), summing to 5.3 min.", "r²SCAN+rVV10 single point (4 atoms, 2,250 k-points): 26 s on 16 vCPUs (AMD EPYC).", "r²SCAN+rVV10 relaxation in a fixed cell, 3 runs (4 atoms, 225 k-points, cell with vacuum, 5 steps): 17 to 19 s each on 4 vCPUs (AMD EPYC), summing to 54 s.", "r²SCAN+rVV10 single point with band energies (4 atoms, 225 k-points, bands at 115 k-points, cell with vacuum): 20 s on 4 vCPUs (AMD EPYC).", "Together these used 33 vCPU-minutes."]}}